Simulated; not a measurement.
{"formula": "MgZn4S5", "space_group": "P3m1", "property": "second-order optical susceptibility", "method": {"name": "r²SCAN perturbation theory to third order, for the electrons at low frequency with the ions held", "program": "The DFT code, with our own scripts for the figures over directions", "known_error": "In our tests on 17 crystals with gaps over 1.5 eV in r²SCAN, a main entry was typically 15% from the one measured with infrared light and at worst 3 times it, in NaNO₂, and small entries were far rougher."}, "notes": ["The response has local fields but no excitons, and keeps r²SCAN's own gap, which is about 2.8 eV on its k-mesh, though a mesh can miss the band edges.", "d is half of χ⁽²⁾, in Voigt's notation with x along a and z along c. Symmetry, and Kleinman's at low frequency, gives the entries that aren't listed, and all change sign in the inverted crystal.", "A powder's d is Kurtz and Perry's root mean square over orientations, which ignores phase matching. The largest d is a size, without its sign.", "Miller's ratio is the powder's d over the cube of the mean linear susceptibility.", "The remaining notes are on the crystal's structure and ground state.", "The gap in r²SCAN is typically 20 to 30% too narrow, by our tests."], "structure": {"cell": {"a": 3.844, "c": 31.549}, "sites": [["Mg", "1a", 0, 0, 0], ["Mg", "1a", 0, 0, 0.2048], ["Zn", "1a", 0, 0, 0.4055], ["Zn", "1a", 0, 0, 0.6023], ["Zn", "1a", 0, 0, 0.7991], ["Zn", "1b", "1/3", "2/3", 0.1022], ["Zn", "1b", "1/3", "2/3", 0.3071], ["Zn", "1b", "1/3", "2/3", 0.5039], ["Zn", "1b", "1/3", "2/3", 0.7007], ["Zn", "1b", "1/3", "2/3", 0.8974], ["S", "1a", 0, 0, 0.1269], ["S", "1a", 0, 0, 0.3313], ["S", "1a", 0, 0, 0.5281], ["S", "1a", 0, 0, 0.725], ["S", "1a", 0, 0, 0.9221], ["S", "1b", "1/3", "2/3", 0.0283], ["S", "1b", "1/3", "2/3", 0.2331], ["S", "1b", "1/3", "2/3", 0.4297], ["S", "1b", "1/3", "2/3", 0.6266], ["S", "1b", "1/3", "2/3", 0.8233]], "relaxed_in": "r²SCAN", "starting_structure": "a calculated one from the Alexandria database"}, "values": {"powder_d_pm_per_V": 3.74, "largest_d_with_pump_and_harmonic_polarised_alike_pm_per_V": 6.66, "light_polarised_for_that_d": "along c", "d_pm_per_V": {"d33": -6.66, "d31": 3.22, "d22": -1.66}, "refractive_indices_for_light_polarised": {"across c": 2.244, "along c": 2.241}, "miller_ratio_pm_per_V": 0.057}, "ground_state": {"method": "r²SCAN", "program": "dft", "energy_above_hull_meV_per_atom": 18, "magnetic_order": "none"}, "run_times": {"this_property": ["r²SCAN DFPT Raman tensors and χ⁽²⁾ with their ground state (20 atoms, 36 k-points, 242-point k-mesh for the density and further k-points of its own for the field's response): 4.2 min on 16 vCPUs (AMD EPYC)."]}}